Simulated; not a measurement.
{"formula": "Na2CrIr2S6", "space_group": "C2/m", "property": "relaxed structure and formation energy", "method": {"name": "r²SCAN", "program": "dft", "known_error": "On magnetic metals in our tests, it missed measured formation enthalpies by 0.08 eV per atom and volumes by 2% on average. Its competing phases and elements may have used any of our builds. Put on one zero, their energies agreed within 0.13 meV per atom in nine of ten, but about one magnetic run in fifty ended in another state."}, "notes": ["A learned potential took the relaxation's first steps, and DFT finished it. No distortion of lower symmetry was looked for, except any that an order of spins or orbitals brings, so the crystal may be unstable against one.", "The values with spin–orbit coupling rest on a further run, with no atom moved and the spins started along c. All the others leave it out.", "The hull is built from a list of measured and predicted phases of these elements, in the same method. Most of those were relaxed by a learned potential and then loosely by DFT, which in a few left the potential's cell as it was.", "In our tests the cohesive energies of 22 transition metals missed by 0.4 eV per atom on average, and a compound carries its elements' errors in proportion.", "The states at the Fermi level are averaged over about 0.1 eV.", "A label such as S1 counts that element's sites, in the structure's order.", "Our list of phases has no other structure of this formula, so none was compared.", "Without a U, r²SCAN can turn an insulating sulfide or selenide with moments into a metal, as r²SCAN did GaV₄S₈ in our tests, though most such metals had no gap in HSE06 either.", "r²SCAN can give a metal moments that are too large, or that the real one lacks, and can choose the wrong order."], "values": {"formation_energy_eV_per_atom": -0.851, "energy_above_hull_meV_per_atom": 71, "cohesive_energy_eV_per_atom": 4.27, "band_gap_eV": 0.0, "states_at_fermi_level_per_eV_per_atom": 0.46, "unenhanced_sommerfeld_coefficient_mJ_per_K2_per_mol_of_atoms": 1.08, "density_g_per_cm3": 5.27, "volume_Å3_per_atom": 19.32, "magnetic_order": "ferromagnetic", "kind_of_order_is_decided_in_this_method": true, "net_moment_μB_per_formula_unit": 2.07, "formation_energy_with_spin_orbit_eV_per_atom": -0.859, "band_gap_with_spin_orbit_eV": 0.0, "states_at_fermi_level_with_spin_orbit_per_eV_per_atom": 0.52, "dimensions_of_bonding": 3, "is_polar": false, "nearest_neighbours_Å": {"Ir–S": 2.38, "Cr–S": 2.44, "Na–S": 2.85}, "neighbours": {"Na": "6 S (2 at 2.85 and 4 at 2.86 Å) [NaS₆ octahedron, angles 75 to 104°]", "Cr": "6 S at 2.44 Å [CrS₆ octahedron, angles 83 to 97°]", "Ir": "6 S (4 at 2.38 and 2 at 2.39 Å) [IrS₆ octahedron, angles 84 to 96°]", "S1": "2 Ir at 2.38 Å, 1 Cr at 2.44 Å and 2 Na at 2.86 Å", "S2": "2 Ir at 2.38 and 2.39 Å, 1 Cr at 2.44 Å and 2 Na at 2.85 and 2.86 Å"}, "shortest_distances_of_other_pairs_Å": {"Cr–Ir": 3.52, "Ir–Ir": 3.54, "Na–Na": 3.55, "Na–Ir": 3.83, "Na–Cr": 3.84}, "lowest_mixture_of_other_formulas": [{"formula": "NaIr4S8", "space_group": "Cm", "share_of_atoms": 0.394, "formation_energy_eV_per_atom": -0.637, "structure_is_by_analogy": true}, {"formula": "NaCrS2", "space_group": "R-3m", "share_of_atoms": 0.364, "formation_energy_eV_per_atom": -1.269, "structure_is_from": "the Materials Project"}, {"formula": "NaIrS2", "space_group": "P-3m1", "share_of_atoms": 0.242, "formation_energy_eV_per_atom": -0.864, "structure_is_from": "OQMD"}], "energy_above_that_mixture_meV_per_atom": 71}, "structure": {"cell": {"a": 6.09, "b": 10.73, "c": 6.823, "beta": 107.56}, "sites": [["Na", "4g", 0, 0.1652, 0], ["Cr", "2c", 0, 0, 0.5], ["Ir", "4h", 0, 0.3351, 0.5], ["S", "4i", 0.2763, 0, 0.3056], ["S", "8j", 0.2314, 0.1706, 0.6916]], "relaxed_in": "r²SCAN", "before_relaxation": {"source": "a calculated one from the Alexandria database", "space_group": "C2/m", "cell": {"a": 6.163, "b": 10.788, "c": 6.851, "beta": 107.8}, "sites": [["Na", "4g", 0, 0.1659, 0], ["Cr", "2c", 0, 0, 0.5], ["Ir", "4h", 0, 0.3341, 0.5], ["S", "4i", 0.2735, 0, 0.3097], ["S", "8j", 0.2309, 0.1695, 0.6887]]}}, "notes_on_the_results": {"notes": ["Through its 6 S, Na shares edges with 3 Na, 2 Cr and 4 Ir, and corners with 2 Cr and 4 Ir. Through its 6 S, Cr shares edges with 4 Na and 6 Ir, and corners with 4 Na. Through its 6 S, Ir shares edges with 4 Na, 3 Cr and 3 Ir, and corners with 4 Na.", "The formation energy is relative to bcc Na, antiferromagnetic bcc Cr, fcc Ir and orthorhombic S₈.", "Its Fermi level lies about 0.4 eV below a gap of about 1.3 eV, with 1 hole between them for every 11 atoms."]}, "run_times": {"relaxation_and_ground_state": ["The learned potential PET-OMat, first guess at the structure, which DFT may not use (11 atoms): 10 s on 4 vCPUs (AMD EPYC).", "r²SCAN single point, 2 runs (11 atoms): 8 s (48 k-points, spin-polarised) and 23 s (245 k-points, light settings) on 4 vCPUs.", "r²SCAN single point, 14 runs (spin-polarised): from 6 s (11 atoms, 240 k-points, light settings) to 98 s (22 atoms, 120 k-points, light settings) on 16 vCPUs, summing to 8.2 min.", "r²SCAN relaxation, 3 runs (spin-polarised): from 22 s (11 atoms, 180 k-points, 7 steps) to 74 s (44 atoms, 60 k-points, 5 steps) on 16 vCPUs (Intel Xeon), summing to 2.3 min.", "r²SCAN single point with band energies, 3 runs (11 atoms, 8×8×8 k-mesh, spin-polarised): from 21 s (bands at 9 k-points) to 55 s (bands at 35 k-points) on 16 vCPUs (Intel Xeon), summing to 2.1 min.", "r²SCAN single point with density of states (11 atoms, 100 k-points, 800-point k-mesh for the density of states, spin-polarised): 26 s on 16 vCPUs (Intel Xeon).", "r²SCAN+SOC single point with density of states (11 atoms, 100 k-points, 800-point k-mesh for the density of states): 90 s on 16 vCPUs (Intel Xeon).", "Together these used 3.9 vCPU-hours."]}}